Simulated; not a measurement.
{"formula": "Ca3ZnO4", "space_group": "Cmmm", "property": "Seebeck coefficient against doping and temperature", "of": {"carriers": "electrons"}, "method": {"name": "Boltzmann equation at a constant relaxation time, on r²SCAN's bands with spin–orbit coupling", "program": "The DFT code and BoltzTraP2 26.3.1", "known_error": "In our only tests with gaps over 1 eV in r²SCAN, on three oxides and TiCoSb, whose gaps reach 2.2 eV, it fell short of all 14 measured coefficients, typically by a third."}, "notes": ["BoltzTraP2 interpolated the bands from 321 k-points that symmetry leaves distinct, and misses further points near the edges by about 1 meV.", "Each mass is that of one parabolic band with as many electrons and the same conductivity or Seebeck coefficient.", "The values without an axis are for grains of all orientations side by side.", "While one sign of carrier conducts, the coefficient depends on how the relaxation time changes with energy, and not on its length. The second set of values has scattering in proportion to the density of states, which in doped crystals missed measurements by more, nearly always falling short, and sometimes had the wrong sign.", "The highest power factor is sought among the dopings of 10¹⁷ to 10²¹ per cm³ that give the coefficient the carriers' own sign, and leave the Fermi level within 0.5 eV of the gap.", "Doping only moves the Fermi level in the static crystal's bands, which is crude at 10²¹ per cm³. Phonon drag and polarons are left out, and whether the crystal can be so doped or so heated isn't calculated.", "The remaining notes are on the crystal's structure and ground state.", "The gap in r²SCAN is typically 20 to 30% too narrow, by our tests."], "caution": "Some of these results are doubtful; see the notes after them.", "values": {"net_doping_per_cm3": [1e+18, 1e+19, 1e+20, 1e+21], "seebeck_coefficient_microvolt_per_K": {"300 K": [-365, -179, -52, null], "600 K": [-456, -262, -99, null], "900 K": [-510, -314, -138, null]}, "seebeck_coefficient_with_scattering_by_density_of_states_microvolt_per_K": {"300 K": [-315, -137, -30, null], "600 K": [-405, -214, -62, null], "900 K": [-457, -262, -92, null]}, "seebeck_coefficient_by_axis_microvolt_per_K": {"a": {"300 K": [-365, -179, -52, null], "600 K": [-456, -262, -99, null], "900 K": [-510, -314, -138, null]}, "b": {"300 K": [-365, -178, -52, null], "600 K": [-455, -261, -98, null], "900 K": [-509, -313, -136, null]}, "c": {"300 K": [-366, -179, -53, null], "600 K": [-457, -263, -100, null], "900 K": [-512, -316, -140, null]}}, "conductivity_over_relaxation_time_1e18_per_ohm_m_s": {"300 K": [0.074, 0.74, 6.7, null], "600 K": [0.071, 0.71, 6.6, null], "900 K": [0.068, 0.68, 6.4, null]}, "conductivity_over_relaxation_time_by_axis_1e18_per_ohm_m_s": {"a": {"300 K": [0.075, 0.74, 6.8, null], "600 K": [0.071, 0.71, 6.6, null], "900 K": [0.068, 0.68, 6.4, null]}, "b": {"300 K": [0.072, 0.71, 6.4, null], "600 K": [0.068, 0.68, 6.2, null], "900 K": [0.065, 0.64, 6.0, null]}, "c": {"300 K": [0.077, 0.76, 7.0, null], "600 K": [0.074, 0.74, 6.9, null], "900 K": [0.071, 0.71, 6.7, null]}}, "fermi_level_above_the_conduction_band_bottom_eV": {"300 K": [-0.04, 0.03, 0.2, null], "600 K": [-0.14, -0.02, 0.19, null], "900 K": [-0.27, -0.08, 0.17, null]}, "conductivity_mass_in_electron_masses": {"300 K": [0.38, 0.38, 0.42, null], "600 K": [0.4, 0.4, 0.43, null], "900 K": [0.41, 0.42, 0.44, null]}, "seebeck_mass_in_electron_masses": {"300 K": [0.37, 0.37, 0.38, null], "600 K": [0.37, 0.38, 0.39, null], "900 K": [0.38, 0.38, 0.39, null]}, "highest_power_factor_over_relaxation_time_1e10_W_per_m_K2_s": {"300 K": 2.5, "600 K": 6.8, "900 K": 12}, "doping_at_that_power_factor_per_cm3": {"300 K": 2e+19, "600 K": 5e+19, "900 K": 1e+20}, "seebeck_coefficient_at_that_power_factor_microvolt_per_K": {"300 K": -131, "600 K": -136, "900 K": -138}, "gap_of_these_bands_eV": 3.68}, "structure": {"cell": {"a": 6.558, "b": 9.385, "c": 3.303}, "sites": [["Ca", "2a", 0, 0, 0], ["Ca", "4f", 0.25, 0.25, 0.5], ["Zn", "2b", 0.5, 0, 0], ["O", "4h", 0.2649, 0, 0.5], ["O", "4i", 0, 0.2513, 0]], "relaxed_in": "r²SCAN", "starting_structure": "a calculated one from the Alexandria database"}, "ground_state": {"method": "r²SCAN", "program": "dft", "energy_above_hull_meV_per_atom": 87, "magnetic_order": "none"}, "notes_on_the_results": {"notes": ["The bands have a gap of 3.68 eV, against a gap of 3.68 eV without spin–orbit coupling.", "Within 0.3 eV of their bottom, the conduction bands have minima at Γ (one valley).", "A null Seebeck coefficient at one doping is where the Fermi level would lie over 0.5 eV beyond the gap, which wasn't calculated."]}, "run_times": {"this_property": ["r²SCAN+SOC single point with band energies, 3 runs (8 atoms, 96 k-points): from 14 s (bands at 55 k-points) to 24 s (bands at 220 k-points) on 16 vCPUs, summing to 53 s.", "BoltzTraP2, band interpolation and Boltzmann transport (8 atoms, 10 bands, 321 irreducible k-points): 6 s on 4 vCPUs (AMD EPYC).", "BoltzTraP2, band interpolation and search for valleys (8 atoms, 10 bands, 321 irreducible k-points): 3 s on 4 vCPUs (AMD EPYC).", "Together these used 15 vCPU-minutes."]}}